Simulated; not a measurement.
{"formula": "Ga3AlP4", "space_group": "P-43m", "property": "a dopant's or impurity's charge states, levels and formation energy", "of": {"defect": "interstitial Ag"}, "series": ["Guests between the atoms in Ga3AlP4 (P-43m)", "Ag between the atoms in different crystals"], "results": {"r²SCAN": {"method": {"name": "r²SCAN supercell at one k-point, searched from several starting structures in PBEsol, corrected for its size, and set against HSE06's band edges, with the energies of the states that are stable or nearly so from a larger supercell of 96 atoms", "program": "VASP 6.6.1 for the supercells and the alignment of the band edges, and our DFT code for the host's permittivities, gap in HSE06 and competing phases, with our own scripts for the search, the relaxations and the size correction", "known_error": "As it's run here, against 10 measured levels of interstitials (all in Si or Ge), this method was 0.08 eV off on average, or 7% of the gap (18% at worst), where guessing mid-gap is 27% off. Any that it didn't find in the gap (2) count as at its edge. That passed our mark. As it's run here, against 33 measured levels of 4d and 5d metals on a site (21 in Si or Ge), this method was 0.18 eV off on average, or 14% of the gap (35% at worst), and mostly too high, where guessing mid-gap is 26% off. Any that it didn't find in the gap (5) count as at its edge. That passed our mark. The tests of the method as it's run here weren't blind: the calculation, and our rules for which values count, were refined after results on those cases had been seen, though nothing was fitted to them. Formation energies were checked only for 8 interstitial 3d metals in Si, and were 0.43 eV (16%) from measured ones on average, and mostly too low.", "formation_energies": "They are VASP's, all lowered by 0.02 eV, which is our DFT code's difference from it on single points at a charge of +1, each with its own elements. That is because VASP's PAW files here are lighter."}, "values": {"host_band_gap_in_HSE06_eV": 2.29, "stable_charges": [1, -1], "transition_levels": [{"charges": "+1/-1", "above_valence_band_eV": 1.88, "below_conduction_band_eV": 0.41}], "formation_energy_with_fermi_level_at_valence_band_top_eV": {"+2": 2.33, "+1": 1.4, "-1": 5.16}, "formation_energy_with_fermi_level_in_mid_gap_eV": 2.54, "growth_for_these_energies": {"favours_the_defect": "most", "chemical_potentials_from_elements_at_0_K_eV": {"Ag": 0.0}, "in_equilibrium_with": ["elemental Ag"]}}, "bader_charges": {"method": "Bader's partition of r²SCAN's density in our DFT code, on VASP's structures and spins, in units of e. They are usually much smaller than formal charges.", "by_the_cell's_charge": {"+1": {"guest": 0.11, "nearest_neighbours": [{"element": "Ga", "count": 4, "mean_charge": 0.91, "in_the_perfect_crystal": 0.92}, {"element": "Al", "count": 2, "mean_charge": 2.21, "in_the_perfect_crystal": 2.21}, {"element": "P", "count": 4, "mean_charge": -1.2, "in_the_perfect_crystal": -1.24}]}, "−1": {"guest": 0.08, "nearest_neighbours": [{"element": "Ga", "count": 1, "mean_charge": 0.33, "in_the_perfect_crystal": 0.92}, {"element": "P", "count": 3, "mean_charge": -1.22, "in_the_perfect_crystal": -1.24}]}}}, "second_code": {"method": "Our DFT code repeated the stable states in r²SCAN as single points on VASP's structures and spins, with its own PAW files and its own energies of the elements. It then searched each for a lower electronic state, with the spin free and the atoms held. The structures, the band edges, any change in a larger supercell and any hydrogen-like estimate are taken from the first calculation, so those aren't checked.", "levels_above_valence_band": {"(+1/−1)": {"VASP_eV": 1.88, "dft_eV": 1.89, "difference_as_percent_of_the_gap": 0.4}}, "formation_energy_from_the_elements_in_mid_gap": {"VASP_eV": 2.56, "dft_eV": 2.54, "difference_as_percent": -0.7}, "search_by_charge": {"+1": "It found no state more than 0.05 eV lower.", "−1": "It found no state more than 0.05 eV lower."}}}, "HSE06": {"method": {"name": "HSE06 supercell at one k-point, with the atoms relaxed from where r²SCAN left them after a search in PBEsol, and corrected for its size, with r²SCAN's changes of energy in a larger supercell of 96 atoms", "program": "Our DFT code, after the semilocal runs in VASP 6.6.1, with our own scripts for the search, the relaxations and the size correction", "known_error": "As it's run here, against 9 measured levels of interstitials (all in Si or Ge), this method was 0.13 eV off on average, or 12% of the gap (28% at worst), where guessing mid-gap is 26% off. Any that it didn't find in the gap (2) count as at its edge. That missed our pass mark, since it lacked over a fifth of the levels. It gave no value for 1 more. As it's run here, against 33 measured levels of 4d and 5d metals on a site (21 in Si or Ge), this method was 0.12 eV off on average, or 10% of the gap (32% at worst), and mostly too high, where guessing mid-gap is 26% off. Any that it didn't find in the gap (6) count as at its edge. That passed our mark. The tests of the method as it's run here weren't blind: the calculation, and our rules for which values count, were refined after results on those cases had been seen, though nothing was fitted to them."}, "values": {"host_band_gap_eV": 2.29, "stable_charges": [1, -1], "transition_levels": [{"charges": "+1/-1", "above_valence_band_eV": 1.94, "below_conduction_band_eV": 0.35}]}}, "DD-RSH-CAM": {"method": {"name": "DD-RSH-CAM supercell at one k-point, with the atoms relaxed from where r²SCAN left them after a search in PBEsol, and corrected for its size, with r²SCAN's changes of energy in a larger supercell of 96 atoms", "program": "Our DFT code, after the semilocal runs in VASP 6.6.1, with our own scripts for the search, the relaxations and the size correction", "known_error": "As it's run here, against 9 measured levels of interstitials (all in Si or Ge), this method was 0.23 eV off on average, or 20% of the gap (54% at worst), and mostly too high, where guessing mid-gap is 26% off. Any that it didn't find in the gap (2) count as at its edge. That missed our pass mark, since it lacked over a fifth of the levels. It gave no value for 1 more. As it's run here, against 31 measured levels of 4d and 5d metals on a site (21 in Si or Ge), this method was 0.17 eV off on average, or 13% of the gap (32% at worst), and mostly too high, where guessing mid-gap is 25% off. Any that it didn't find in the gap (6) count as at its edge. That passed our mark. It gave no value for 2 more. The tests of the method as it's run here weren't blind: the calculation, and our rules for which values count, were refined after results on those cases had been seen, though nothing was fitted to them."}, "values": {"host_band_gap_eV": 2.37, "stable_charges": [1, -1], "transition_levels": [{"charges": "+1/-1", "above_valence_band_eV": 2.04, "below_conduction_band_eV": 0.33}]}}}, "agreement": "The functionals r²SCAN, HSE06 and DD-RSH-CAM agree that this defect can turn positive (a donor level) or negative (an acceptor level), and that it is stable at a charge of +1 and −1. A level counts here however deep it is, and needn't dope the crystal. The one level that can be compared is (+1/−1): r²SCAN, HSE06 and DD-RSH-CAM put it 82%, 85% and 86% of the way up their gaps, and differ by 4% of the gap. These results aren't independent: the hybrids start from r²SCAN's structures and spins, or from each other's, and try no other charge, and r²SCAN takes HSE06's band edges.", "formation_energy_from_the_elements_in_mid_gap": {"about": "The guest comes from its element at 0 K, and any atom that it replaces returns to its own, so no compound limits their chemical potentials. The Fermi level is in the middle of HSE06's gap, and each method has its own lowest charge there. The elements have r²SCAN's structures and magnetic orders in each method, but for weak moments and moves worth under 0.05 eV, and any change that r²SCAN found in a larger supercell is added in each. Unless it's noted otherwise, the r²SCAN and rev-vdW-DF2 values are VASP's, shifted by our DFT code's difference from it on single points in r²SCAN. The HSE06 value comes from the same code and supercells as its levels, with no dispersion forces. The rev-vdW-DF2 value comes from single points in VASP on r²SCAN's structures and spins, at each charge within 0.5 eV of the lowest in r²SCAN. HSE06's and rev-vdW-DF2's formation energies haven't been checked against measurements.", "r²SCAN": {"program": "VASP, shifted towards our DFT code", "charge": 1, "energy_eV": 2.54}, "HSE06": {"program": "our DFT code", "charge": 1, "energy_eV": 2.46, "by_charge_with_fermi_level_at_valence_band_top_eV": {"+1": 1.31, "−1": 5.18}}, "rev-vdW-DF2": {"program": "VASP, shifted towards our DFT code", "charge": 1, "energy_eV": 2.5}, "agreement": {"on_the_sign": "they agree", "spread_eV": 0.08, "spread_as_percent_of_the_mean_size": 3}}, "explaining_quantities": {"about": "These are for the first supercell, and the charges that came out stable, except those whose energy is only an estimate. Each functional relaxes from the last one's structure, and stops once it's predicted to gain under 8 meV more (16 in r²SCAN, after its first step), so distances may be a few hundredths of an Å off its own minimum, or still the last one's. One k-point can split bonds that should be equal, by as much as 6% for a soft centre in a narrow gap, and so a splitting of that size doesn't show a real distortion. A guest's move off its site may be false too. Orbitals are Kohn–Sham ones at the supercell's one k-point, which misses the band edges, and count from that functional's own valence-band top with no correction for the cell's charge, so they aren't transition levels. The nearest atoms needn't all be bonded.", "host_band_edges_on_r²SCAN's_structure_with_the_mean_potentials_aligned": {"r²SCAN": {"valence_band_top_eV": 0.0, "conduction_band_bottom_eV": 1.89}, "HSE06": {"valence_band_top_eV": -0.26, "conduction_band_bottom_eV": 2.03}}, "host_static_permittivity_in_r²SCAN_principal_values": [10.9, 10.9, 10.9], "r²SCAN": {"moments_and_shares": "within VASP's atomic spheres", "by_charge": {"+1": {"no_atom_moved_in_this_functional": true, "nearest_atoms_Å": {"P": [2.47, 2.48, 2.5, 2.5], "Ga": [2.76, 2.8, 2.8, 2.85], "Al": [2.79, 2.8]}, "largest_move_of_a_host_atom_Å": 0.14, "the_cell's_moment_μB": 0, "highest_filled_orbital": {"eV": -0.57, "percent_on_the_guest": 6}, "lowest_empty_orbital": {"eV": 1.88, "percent_on_the_guest": 16}}, "-1": {"nearest_atoms_Å": {"P": [2.32, 2.56, 2.56], "Ga": [2.45]}, "largest_move_of_a_host_atom_Å": 1.91, "the_cell's_moment_μB": 0, "highest_filled_orbital": {"eV": 0.82, "percent_on_the_guest": 5}, "lowest_empty_orbital": {"eV": 2.16, "percent_on_the_guest": 3}}}}, "HSE06": {"moments_and_shares": "Hirshfeld's and Voronoi's, in our DFT code", "by_charge": {"+1": {"nearest_atoms_Å": {"P": [2.47, 2.48, 2.49, 2.5], "Ga": [2.78, 2.81, 2.81, 2.85], "Al": [2.8, 2.81]}, "largest_move_of_a_host_atom_Å": 0.13, "the_cell's_moment_μB": 0, "highest_filled_orbital": {"eV": -0.6, "percent_on_the_guest": 3}, "lowest_empty_orbital": {"eV": 2.34, "percent_on_the_guest": 7}}, "-1": {"nearest_atoms_Å": {"P": [2.32, 2.56, 2.57], "Ga": [2.45]}, "largest_move_of_a_host_atom_Å": 1.89, "the_cell's_moment_μB": 0, "highest_filled_orbital": {"eV": 0.92, "percent_on_the_guest": 3}, "lowest_empty_orbital": {"eV": 2.58, "percent_on_the_guest": 2}}}}, "DD-RSH-CAM": {"moments_and_shares": "Hirshfeld's and Voronoi's, in our DFT code", "by_charge": {"+1": {"nearest_atoms_Å": {"P": [2.47, 2.48, 2.5, 2.5], "Ga": [2.78, 2.81, 2.81, 2.85], "Al": [2.8, 2.81]}, "largest_move_of_a_host_atom_Å": 0.14, "the_cell's_moment_μB": 0, "highest_filled_orbital": {"eV": -0.6, "percent_on_the_guest": 2}, "lowest_empty_orbital": {"eV": 2.48, "percent_on_the_guest": 6}}, "-1": {"nearest_atoms_Å": {"P": [2.32, 2.58, 2.58], "Ga": [2.46]}, "largest_move_of_a_host_atom_Å": 1.89, "the_cell's_moment_μB": 0, "highest_filled_orbital": {"eV": 0.98, "percent_on_the_guest": 2}, "lowest_empty_orbital": {"eV": 2.69, "percent_on_the_guest": 2}}}}}, "structure": {"host": {"relaxed_in": "r²SCAN", "relaxed_by": "our DFT code", "cell": {"a": 5.459}, "sites": [["Ga", "3c", 0, 0.5, 0.5], ["Al", "1a", 0, 0, 0], ["P", "4e", 0.25, 0.25, 0.25]], "starting_structure": "an ordered model of a disordered alloy, made by putting other elements into a structure from the Materials Project or the Crystallography Open Database and relaxing it with the learned potential PET-OMat"}, "defect_in_r²SCAN": {"supercell_vectors_Å": [[-5.459, -5.459, 5.459], [-5.459, 5.459, 5.459], [-5.459, 0.0, -10.919]], "the_16_nearest_atoms_from_the_guest_by_charge_Å": {"+1": [["P", -1.45, 1.43, 1.39], ["P", 1.45, -1.45, 1.39], ["P", 1.44, 1.42, -1.47], ["P", -1.43, -1.43, -1.48], ["Ga", 0.02, 0.0, 2.76], ["Al", -2.79, 0.01, -0.06], ["Al", 2.8, 0.0, -0.03], ["Ga", 0.0, 2.8, -0.04], ["Ga", 0.01, -2.8, -0.05], ["Ga", -0.01, 0.01, -2.85], ["P", -1.36, -1.37, 4.07], ["P", 1.39, 1.38, 4.06], ["P", 1.38, 4.1, 1.33], ["P", -4.11, -1.37, 1.31], ["P", -1.36, -4.12, 1.33], ["P", 4.11, 1.37, 1.34]], "-1": [["P", 1.58, 1.18, 1.21], ["Ga", -1.06, -1.56, -1.57], ["P", -1.42, 0.99, -1.88], ["P", -1.41, -1.86, 1.04], ["P", 1.37, -1.87, -1.84], ["Ga", 0.0, 2.36, 2.39], ["Al", -2.73, 2.29, -0.45], ["Ga", -2.74, -0.48, 2.33], ["Al", 2.76, 2.34, -0.39], ["Ga", 2.75, -0.41, 2.38], ["Ga", 0.0, 2.3, -3.19], ["Ga", -0.02, -3.2, 2.34], ["P", -1.38, 3.64, 0.96], ["P", -1.39, 0.95, 3.68], ["Ga", 2.72, -0.46, -3.14], ["Al", 2.69, -3.17, -0.41]]}}}, "notes": {"on all the methods": ["Charges from +3 to −1 were calculated, in a supercell of 48 atoms whose images lie 9.5 Å apart. There, at one mean-value k-point, away from Γ, VASP relaxed 105 defect structures with PBEsol, and then, with r²SCAN, the best at each charge that the defect held. A relaxation stops, often at its first step in the second functional, once it is predicted to gain under 4 meV more in the first or 8 meV in the second (16 after its first step), and that gain is counted. One that runs out of steps may have up to 50 meV left. The size correction (after Kumagai and Oba) uses a static permittivity of 10.9. Of the structures in PBEsol, 72 began from random places, at charges of +1, 0 and −1, and 15 of these came to no usable end. An earlier best structure at each such charge was also relaxed further in PBEsol, towards a tolerance of 0.2 meV. Where PBEsol left other forms near the best there, the lowest few were relaxed in r²SCAN too. Last, six in PBEsol began from the best structure of a nearby charge. That stage, with its finds carried to nearby charges, lowered the first supercell's own state by 0.70 eV at −1. Since the first supercell's size can decide between close structures, one more of them, at a charge of −1, was relaxed in r²SCAN in a larger one too. No clearly lower state came of that.", "Only its likeliest places and some random ones were calculated, so a lower one may have been missed.", "A guest that takes a host atom's site, and leaves that atom between the others, can count as this defect too, but the search often misses such forms. The values aren't compared with those of the two as separate defects, which may cost less.", "Only the nearest neighbours are listed, so longer bonds may be left out.", "Every value leaves out spin–orbit coupling, which in r²SCAN narrows the host's gap by 0.02 eV (1%).", "The host was relaxed with its symmetry kept. On a coarser k-mesh that both codes took, VASP's gap with the supercell's PAW files differs from our DFT code's in HSE06 by +0.000 eV (+0.0%), and in DD-RSH-CAM by +0.007 eV (+0.3%).", "DD-RSH-CAM's share of exact exchange comes from the electronic permittivity in r²SCAN, and wasn't made self-consistent. Fitted to the screening in the random-phase approximation on r²SCAN's bands, its inverse range is 1.25 Å⁻¹.", "The search can still miss a lower structure. In 91 settled defects of a random sample, twelve further random starting structures at each charge that they held lowered the least energy at some Fermi level by over 0.1 eV in 11, in r²SCAN's first supercell. The median of those falls was 0.4 eV (17% of the gap), and the largest 1.9 eV. Counting unstable charges too, 27 of 424 states fell by over 0.1 eV. This record's search had one more round than was tested there, and how often that still misses a structure wasn't measured.", "To scale any error here, 0.1 eV is 4.4% of this crystal's gap in HSE06. The tests and other runs of ours that the methods' notes cite mostly used earlier builds of the programs."], "on r²SCAN": ["Aligned by the mean electrostatic potential, HSE06's valence-band top lies 0.26 eV below r²SCAN's, and its conduction-band bottom 0.14 eV above r²SCAN's, whose gap is 1.89 eV with the supercell's settings. Unless it is said below, a deep level stays put while those edges move, so its depth changes by that edge's shift.", "With r²SCAN, VASP also relaxed the states that are stable or nearly so in a larger supercell, of 96 atoms whose images lie 13.4 Å apart, and corrected them likewise. That changed their energies by −0.03 eV at +1, +0.13 eV at 0 and −0.08 eV at −1. The results include those changes, while the structures are the first cell's. Any other charge takes the change of the nearest one that was repeated. Counting from the valence-band top, the first cell alone gave (+1/−1) at 1.91 eV.", "The level (+1/−1) takes more than one electron at once (negative U), and there the charge 0 lies 0.37 eV higher by a hydrogen-like estimate.", "At a charge of +1, it has 4 P at 2.47 to 2.50 Å, 4 Ga at 2.76 to 2.85 Å and 2 Al at 2.79 Å. At a charge of −1, it has 3 P at 2.32 to 2.56 Å and 1 Ga at 2.45 Å, and one Ga atom has moved 1.9 Å away from it.", "Where Ag has a partly filled d or f shell, its levels are less sure, since r²SCAN misplaces such a shell.", "With the Fermi level at the valence-band top, the formation energy is 3.36 eV at a charge of +3. By these runs that charge is never stable, and in a larger cell the defect may not keep it.", "At a charge of +2, where it isn't stable, the last carriers may be the band's own, which only so small a cell holds near the defect.", "The chemical potentials rest on energies at 0 K in r²SCAN, by our DFT code, of the elements, the host and any competing phases, each relaxed within its symmetry and searched for lower magnetic states in small cells. Those phases were picked from lists of known and predicted crystals by earlier calculations and learned potentials' estimates, so one may have been missed. Unmeasured cells that seem to be only the host with a little of the guest weren't counted.", "At a charge of −1 it has in effect taken one Ga's site in the first supercell, so the atom without a site is the host's."], "on HSE06": ["Our DFT code then relaxed the perfect cell and five of the defect's structures in HSE06, on the same lattice. The perfect cell's atoms hardly moved. The valence-band top and the gap of 2.29 eV are HSE06's by our DFT code for the crystal's own cell, whose atoms were relaxed likewise, but on a k-mesh and with its symmetry kept. That hardly changed the gap.", "At each structure's end our DFT code searched for a lower electronic state, with the net spin free. The atoms were held in that search, so it can miss a state that is lower only once they have moved. For the states that count it found none more than 0.03 eV lower.", "With r²SCAN, VASP also relaxed the states that are stable or nearly so in a larger supercell, of 96 atoms whose images lie 13.4 Å apart, and corrected them likewise. That changed their energies by −0.03 eV at +1, +0.13 eV at 0 and −0.08 eV at −1. HSE06 wasn't run in that cell, and its energies at those charges are given the same changes. Any other charge takes the change of the nearest one that was repeated.", "As the Fermi level rises through the gap, the defect's charge goes from +1 to −1. (+1/−1) lies 1.94 eV above the valence-band top and 0.35 eV below the conduction-band bottom. It takes more than one electron at once (negative U), and there the charge 0 lies 0.29 eV higher.", "Counting from the valence-band top, the study from r²SCAN's energies, in the same gap, has (+1/−1) at 1.88 eV.", "At a charge of +1, it has 4 P at 2.47 to 2.50 Å, 4 Ga at 2.78 to 2.85 Å and 2 Al at 2.80 Å. At a charge of −1, it has 3 P at 2.32 to 2.57 Å and 1 Ga at 2.45 Å, and one Ga atom has moved 1.9 Å away from it.", "The defect's own relaxation in HSE06 gained 0.01 eV at +3, 0.01 eV at +2, 0.01 eV at +1, 0.01 eV at 0 and 0.01 eV at −1.", "The following capture's numbers are only for information, and aren't settled, since one of its two states isn't counted as stable. At a charge of −1 the defect can capture a hole from the valence-band top, which frees 1.64 eV. The atoms then rearrange, by 28.0 amu^½ Å in mass-weighted distance, and give 0.69 eV to phonons, so the emission peaks at 0.95 eV. Of that relaxation, 0.03 eV is the correction for the cell's size, mostly for the ions' polarisation beyond it. The motion and its forces are only those within the cell. An atom moves by 1.5 Å or more, even to the nearest copy of the final structure. Any error in HSE06's gap passes into these energies. So this capture's relaxation probably includes a step from one well to another, which one pair of parabolas doesn't describe, and no phonon energy, Huang–Rhys factor, barrier or width is given. This capture is at the level (0/−1), 1.64 eV above the valence-band top and 0.65 eV below the conduction-band bottom. That isn't among the levels above, since the state at a charge of 0 misses being stable by 0.29 eV where it comes nearest. In that state, with one unpaired electron, it has 4 P at 2.50 Å, 4 Ga at 2.77 to 2.82 Å and 2 Al at 2.78 Å. The guest has a host atom's site at a charge of −1 but not at 0, so the zero-phonon line and any relaxation energy include that rearrangement, which a capture may not bring about.", "Where Ag has a partly filled d or f shell, its levels are less sure, since its starting structures and spins come from semilocal functionals, and a hybrid too can misplace such a shell.", "At a charge of −1 it has in effect taken one Ga's site in the first supercell, so the atom without a site is the host's."], "on DD-RSH-CAM": ["Our DFT code then relaxed the perfect cell and five of the defect's structures in DD-RSH-CAM, on the same lattice. The perfect cell's atoms moved by up to 0.01 Å, which gained 0.01 eV, and the defect's structures were given the same moves beforehand. The valence-band top and the gap of 2.38 eV are DD-RSH-CAM's by our DFT code for the crystal's own cell, whose atoms were relaxed likewise, but on a k-mesh and with its symmetry kept. That widened the gap by 0.01 eV. DD-RSH-CAM's share of exact exchange falls from 100% at short range to 11% at long range, which is the inverse of the crystal's electronic permittivity, and is half way between at 0.4 Å.", "At each structure's end our DFT code searched for a lower electronic state, with the net spin free. The atoms were held in that search, so it can miss a state that is lower only once they have moved. For the states that count it found none more than 0.03 eV lower.", "With r²SCAN, VASP also relaxed the states that are stable or nearly so in a larger supercell, of 96 atoms whose images lie 13.4 Å apart, and corrected them likewise. That changed their energies by −0.03 eV at +1, +0.13 eV at 0 and −0.08 eV at −1. DD-RSH-CAM wasn't run in that cell, and its energies at those charges are given the same changes. Any other charge takes the change of the nearest one that was repeated.", "As the Fermi level rises through the gap, the defect's charge goes from +1 to −1. (+1/−1) lies 2.04 eV above the valence-band top and 0.33 eV below the conduction-band bottom. It takes more than one electron at once (negative U), and there the charge 0 lies 0.24 eV higher.", "Counting from the valence-band top, the study from r²SCAN's energies, in HSE06's gap of 2.3 eV, has (+1/−1) at 1.88 eV. That puts (+1/−1) 0.41 eV below HSE06's conduction-band bottom.", "At a charge of +1, it has 4 P at 2.47 to 2.50 Å, 4 Ga at 2.78 to 2.85 Å and 2 Al at 2.80 Å. At a charge of −1, it has 3 P at 2.32 to 2.58 Å and 1 Ga at 2.46 Å, and one Ga atom has moved 1.9 Å away from it.", "The defect's own relaxation in DD-RSH-CAM gained 0.01 eV at +3, 0.01 eV at +2, 0.01 eV at +1, 0.01 eV at 0 and 0.03 eV at −1.", "The following capture's numbers are only for information, and aren't settled, since one of its two states isn't counted as stable. At a charge of −1 the defect can capture a hole from the valence-band top, which frees 1.81 eV. Its luminescence isn't settled, since a carrier has a wide orbital, which in so small a cell gains too much by exchange with itself, so these numbers are only for information. The atoms then rearrange, by 28.0 amu^½ Å in mass-weighted distance, and give 0.74 eV to phonons, so the emission peaks at 1.07 eV. Of that relaxation, 0.03 eV is the correction for the cell's size, mostly for the ions' polarisation beyond it. The motion and its forces are only those within the cell. An atom moves by 1.5 Å or more, even to the nearest copy of the final structure. Any error in DD-RSH-CAM's gap passes into these energies. So this capture's relaxation probably includes a step from one well to another, which one pair of parabolas doesn't describe, and no phonon energy, Huang–Rhys factor, barrier or width is given. This capture is at the level (0/−1), 1.81 eV above the valence-band top and 0.57 eV below the conduction-band bottom. That isn't among the levels above, since the state at a charge of 0 misses being stable by 0.24 eV where it comes nearest. In that state, with one unpaired electron, it has 4 P at 2.50 Å, 4 Ga at 2.78 to 2.82 Å and 2 Al at 2.78 Å.", "Where Ag has a partly filled d or f shell, its levels are less sure, since its starting structures and spins come from semilocal functionals, and a hybrid too can misplace such a shell."]}, "run_times": ["HSE06 single point, with a search for lower states, in our DFT code, 2 runs (48 to 49 atoms): 89 to 104 s each on 8 vCPUs (AMD EPYC, Intel Xeon).", "HSE06 relaxation, with a search for lower states, in our DFT code, 7 runs (48 to 49 atoms): 38 to 393 s each on 8 vCPUs (AMD EPYC, Intel Xeon).", "HSE06 band edges of the host in our DFT code, 2 runs (8 atoms): 6 to 7 s each on 16 vCPUs (AMD EPYC, Intel Xeon).", "HSE06 relaxation of the host's own cell in our DFT code (8 atoms): 9 s on 8 vCPUs (AMD EPYC).", "DD-RSH-CAM single point, with a search for lower states, in our DFT code, 2 runs (48 to 49 atoms): 124 to 272 s each on 8 vCPUs (AMD EPYC, Intel Xeon).", "DD-RSH-CAM relaxation, with a search for lower states, in our DFT code, 7 runs (48 to 49 atoms): 123 to 738 s each on 8 vCPUs (AMD EPYC, Intel Xeon).", "DD-RSH-CAM band edges of the host in our DFT code, 2 runs (8 atoms): 9 s each on 16 vCPUs (AMD EPYC).", "DD-RSH-CAM relaxation of the host's own cell in our DFT code (8 atoms): 35 s on 8 vCPUs (Intel Xeon).", "HSE06 single point of a reference in our DFT code (1 atoms): 9 s on 8 vCPUs (AMD EPYC).", "r²SCAN single point, with a search for lower states, in our DFT code, 3 runs (48 to 49 atoms): 23 to 64 s each on 8 vCPUs (AMD EPYC, Intel Xeon).", "r²SCAN single point of a reference in our DFT code (1 atoms): 5 s on 8 vCPUs (AMD EPYC)."]}